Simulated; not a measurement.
{"formula": "Ba3CdIrO6", "space_group": "R-3c", "property": "electric field gradients and quadrupole couplings", "method": {"name": "r²SCAN", "program": "dft", "known_error": "These runs use the DFT code's usual PAW data, as the ground state did."}, "notes": ["The gradients are for atoms at rest. Vzz is the tensor's principal value of largest size. A coupling is the size of eQVzz/h, for the isotope's tabulated quadrupole moment Q (Stone, IAEA, INDC(NDS)-0833, 2021).", "Spin–orbit coupling is left out, which can move the gradients at and beside Ir. In our tests it moved some heavy elements' by next to nothing, and Bi's in Bi₂Se₃ by over half.", "The gradient at Ir depends on how its open d shell is filled, which spin–orbit coupling, left out here, can change. In our tests on four salts of Fe with nearly degenerate d orbitals, the splittings were mostly 1.6 to 3 times too large.", "The remaining notes are on the crystal's structure and ground state.", "The magnetic orders were compared without spin–orbit coupling, which is strong on Ir, and can change which is lowest.", "r²SCAN can choose the wrong magnetic order, or give one to a crystal that really has none."], "caution": "Some of these results are doubtful; see the notes after them.", "values": {"sites": {"Ba": {"Vzz_1e21_V_per_m2": 9.68, "asymmetry": 0.82, "isotope": "137Ba", "quadrupole_coupling_size_MHz": 55.3, "highest_NQR_line_MHz": 30.6}, "Cd": {"Vzz_1e21_V_per_m2": -10.9, "asymmetry": 0.14}, "Ir": {"Vzz_1e21_V_per_m2": -27.2, "asymmetry": 0.23, "Vzz_axis": "at 67° to its shortest bond (to O)", "isotope": "191Ir", "quadrupole_coupling_size_MHz": 537, "highest_NQR_line_MHz": 271}, "O": {"Vzz_1e21_V_per_m2": 7.48, "asymmetry": 0.8, "isotope": "17O", "quadrupole_coupling_size_MHz": 4.63, "highest_NQR_line_MHz": 1.26}}}, "structure": {"cell": {"a": 10.135, "c": 11.968}, "sites": [["Ba", "18e", 0.3603, 0, 0.25], ["Cd", "6a", 0, 0, 0.25], ["Ir", "6b", 0, 0, 0], ["O", "36f", 0.0162, 0.1658, 0.3945]], "relaxed_in": "r²SCAN", "starting_structure": "a guess, made by putting other elements into another crystal's structure, and relaxing or resizing it with learned potentials"}, "ground_state": {"method": "r²SCAN", "program": "dft", "energy_above_hull_meV_per_atom": 0, "magnetic_order": "ferromagnetic", "kind_of_order_is_decided_in_this_method": false}, "notes_on_the_results": {"notes": ["By Löwdin's projections in the DFT code, Ir's d orbitals hold 7.06 electrons, and dxy + dx²−y² − (dxz + dyz)/2 − dz² is −0.39, with z along the axis of Vzz. These counts move charge from anions to cations, so they compare only between sites with like neighbours, and to about 0.03 electron. A positive imbalance makes Vzz more positive, but uneven p orbitals, which aren't counted, often outweigh it.", "The gradient at Ir is less sure than the known error says.", "The gradients are those of the magnetic state, whose order, uneven filling of the orbitals or slight distortion can give a site a gradient or an asymmetry that the structure's symmetry forbids. Where it makes a site's atoms differ, the largest is given. Vzz runs from +9.35 to +9.68 at Ba and from +6.72 to +7.48 at O. An NQR line leaves out the hyperfine field of that order, which would split it.", "Where the asymmetry is near 1, Vzz's sign and axis say little.", "The remaining notes are on the crystal's structure and ground state.", "The magnetic order is undecided, since the lowest states are too close to rank with confidence.", "A distortion to a lower symmetry strains the crystal by up to 0.8% and shifts atoms by up to 0.04 Å, which is averaged out in the structure that is given.", "Without a U, the gap in r²SCAN of a compound with moments on an open d shell can be several times too narrow.", "We don't give the band gap with spin–orbit coupling, which is in doubt."]}, "run_times": {"this_property": ["r²SCAN single point with electric field gradients (22 atoms, 540 k-points, spin-polarised): 2.2 min on 16 vCPUs (Intel Xeon).", "r²SCAN single point with electric field gradients on a coarser k-mesh as a check (22 atoms, 250 k-points, spin-polarised): 2.0 min on 16 vCPUs (Intel Xeon).", "r²SCAN single point (22 atoms, 250 k-points, spin-polarised): 2.3 min on 16 vCPUs (Intel Xeon).", "Together these used 1.7 vCPU-hours."]}}